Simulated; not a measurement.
{"formula": "NaTl2GaI4", "space_group": "P2/m", "property": "spin–orbit splittings at the band edges", "method": {"name": "r²SCAN with spin–orbit coupling", "program": "dft", "known_error": "In our tests on 11 semiconductors with no atom heavier than tellurium, r²SCAN's split-off energies were typically 5% under the measured ones (in Carrier and Wei, arXiv:cond-mat/0403409), while its gaps are usually too narrow, and its spin splittings have had only one test against measurement (Sakano et al., arXiv:1205.3005)."}, "notes": ["The bands, and so the gap, were made self-consistent with spin–orbit coupling, with no atom moved.", "The crystal has an inversion, which with time reversal keeps every level twofold, so no band's spins are split.", "Coordinates of k are in the reciprocal axes of the conventional cell.", "The remaining notes are on the crystal's structure and ground state.", "Without spin–orbit coupling, the gap in r²SCAN+rVV10 of a halide of Tl or Pb is typically about 10% too narrow.", "With spin–orbit coupling a gap in r²SCAN+rVV10 is usually too narrow, so it needn't be nearer the real one than the gap without."], "values": {"r²SCAN_gap_without_the_coupling_eV": 1.93, "r²SCAN_gap_with_the_coupling_eV": 1.7, "valence_top_at": "Γ", "conduction_bottom_at": "zone-boundary point k = (0.5, 0.5, −0.5)", "valence_spin_splitting_meV": 0, "valence_spin_splitting_coefficient_α_eV_Å": 0, "conduction_spin_splitting_meV": 0, "conduction_spin_splitting_coefficient_α_eV_Å": 0}, "structure": {"cell": {"a": 8.147, "b": 4.688, "c": 8.349, "beta": 108.86}, "sites": [["Na", "1a", 0, 0, 0], ["Tl", "1f", 0, 0.5, 0.5], ["Tl", "1g", 0.5, 0, 0.5], ["Ga", "1e", 0.5, 0.5, 0], ["I", "2m", 0.2538, 0, 0.7726], ["I", "2n", 0.2382, 0.5, 0.2252]], "relaxed_in": "r²SCAN+rVV10", "starting_structure": "a calculated one from the Alexandria database"}, "ground_state": {"method": "r²SCAN+rVV10", "program": "dft", "energy_above_hull_meV_per_atom": 60, "magnetic_order": "none"}, "notes_on_the_results": {"notes": ["Without the coupling, neither edge is a threefold level that lies clear of the other bands, so no split-off energy is given."]}, "run_times": {"this_property": ["r²SCAN single point, 2 runs (8 atoms): 11 s (32 k-points) and 26 s (120 k-points) on 4 vCPUs (Intel Xeon).", "r²SCAN single point with band energies, 2 runs (8 atoms, 32 k-points): 16 s (bands at 27 k-points) and 31 s (bands at 88 k-points) on 4 vCPUs (Intel Xeon).", "r²SCAN+SOC single point with band energies (8 atoms, 32 k-points, with a search for the band edges over many further k-points): 8 s on 16 vCPUs (AMD EPYC).", "Together these used 7.7 vCPU-minutes."]}}